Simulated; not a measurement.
{"property": "migration barrier of a dopant or an impurity", "host": "InGaZnO4", "host_structure": "ordered crystalline", "guest": "Cr", "defect": "interstitial Cr", "charge": 3, "unpaired_electrons": 3, "choice_of_charge": "A rough first look in r²SCAN tried the charges +3, +2, +1 and 0, and set aside 0, for which it had no lowest form that held its carriers. This one was taken as the lowest of the rest over part of the gap. It needn't be the stable one at a given Fermi level.", "definition": "The highest point of the lowest path that was found on which the guest can travel without end in at least one direction, counted from the defect's lowest form (a form is a relaxed local minimum), at a fixed charge and spin. As for diffusion in equilibrium, the path needn't pass through that form, though a guest that starts there has to get out of it first. The guest may take a host atom's site while that atom stays beside it (within 3.3 Å for the lowest form, unless the path has a lower one, and about 4.6 Å on the way, or 0.3 Å more in the larger cell). It leaves out the energy to form the defect, and any trapping at others.", "method": "Plane-wave PAW DFT in our DFT code, on the host's r²SCAN lattice, with the supercell fixed and all atoms free. Forms were relaxed from many starts and joined by climbing-image elastic bands, in r²SCAN at 420 eV, in 84 sites with one mean-value k-point. The search then went on from its low forms and hops in 252 sites with one mean-value k-point. In all it took 218 relaxations and 162 bands in r²SCAN. r²SCAN's barrier is from single points on the deciding structures, at 520 eV with 2×2×2 k-points. HSE06's adds to each of those the change from r²SCAN to HSE06 in the 84-site cell, where both relaxed the forms and the bands. HSE06 had no search of its own. The number of unpaired electrons was held, and a path on which it changes could be lower. A charged cell has a uniform background, and no correction, which would nearly cancel in a barrier. There is no zero-point, thermal, spin–orbit or added dispersion term.", "known_errors": "Against measured barriers of interstitials, r²SCAN missed 13 in covalent semiconductors, mostly silicon, by 0.11 eV on average (at worst 0.75 too low); 5 of H, Li and He in TiO₂, SnO₂ and In₂O₃ by 0.42 eV on average (at worst 1.15 too low); and 10 loosely measured ones, most in nitrides, by 0.43 eV on average (at worst 1.15 too low). HSE06 did about as well. None was of a halogen or in HfO₂, ZrO₂ or Al₂O₃, and a measured barrier can include trapping or be along a harder direction. The search can miss a lower form or path. A second one, with other random starts and twice the effort, moved 3 of 97 barriers by over 0.1 eV. VASP, on the same structures, came within 0.02 eV of 18 r²SCAN barriers of closed-shell defects in hosts with a gap, on average, and 0.11 at worst.", "doubts": ["Some of these results are doubtful; see the notes after them."], "migration_barrier_eV": {"r2SCAN": 1.25, "HSE06": 1.34}, "r2SCAN_barrier_is_for_travel": "along [0 1 0]", "directions": {"about": "These are r²SCAN's as relaxed, and those by extent count from form A. Directions and planes are in the conventional cell, and stand for their equivalents, which together may span more dimensions than one path does. All but the lowest had a lighter search, and so are upper bounds.", "r2SCAN_barriers_by_extent_of_travel_eV": {"along [0 1 0]": 1.25}}, "path": {"about": "Structures and energies here are r²SCAN's as relaxed, before the final single points, and energies count from form A. A letter stands for all of a form's copies by symmetry, and a hop may be taken either way. Up to five of the lowest forms are listed, with those on the path. Other atoms than those named may lie well off their sites.", "forms": {"A": {"r2SCAN_energy_eV": 0.0, "is": "Cr between the sites. Nearest to the guest are 6 O at 1.99 Å."}, "B": {"r2SCAN_energy_eV": 0.19, "is": "Cr on a site of Zn, with a displaced Zn atom 2.7 Å from it. Nearest to the guest are 5 O at 1.88 to 2.03 Å."}, "C": {"r2SCAN_energy_eV": 0.23, "is": "Cr between the sites. Nearest to the guest are 6 O at 1.95 to 2.13 Å."}, "D": {"r2SCAN_energy_eV": 0.38, "is": "Cr between the sites. Nearest to the guest are 6 O at 1.93 to 2.14 Å."}, "E": {"r2SCAN_energy_eV": 0.53, "is": "Cr on a site of Zn, with a displaced Zn atom 2.6 Å from it. Nearest to the guest are 5 O at 1.90 to 2.04 Å."}, "F": {"r2SCAN_energy_eV": 0.79, "is": "Cr between the sites. Nearest to the guest are 5 O at 1.90 to 2.02 Å."}, "G": {"r2SCAN_energy_eV": 0.87, "is": "Cr between the sites. Nearest to the guest are 5 O at 1.90 to 2.10 Å."}}, "hops": [{"hop": 1, "between": ["C", "F"], "largest_moves": "Cr by 0.8 Å", "r2SCAN_energies_along_it_eV": [0.23, 0.34, 0.59, 1.12, 0.79]}, {"hop": 2, "between": ["F", "G"], "largest_moves": "Cr by 0.8 Å", "r2SCAN_energies_along_it_eV": [0.79, 0.82, 0.88, 0.99, 0.87]}, {"hop": 3, "between": ["G", "G"], "largest_moves": "Cr by 1.0 Å, O by 0.8 Å, O by 0.8 Å and In by 0.8 Å", "r2SCAN_energies_along_it_eV": [0.87, 1.07, 1.25, 1.22, 0.87], "is_the_highest": true, "its_moments_or_occupations_change_on_the_way": true}], "a_sequence_of_hops_that_repeats": [1, 2, 3, 2, 1], "at_the_highest_saddle": "Nearest to the guest are 4 O at 1.83 to 1.88 Å."}, "r2SCAN_as_relaxed_by_sites_in_the_supercell_eV": {"84": 1.04, "252": 1.25, "84, for the larger cell's form and saddle": 0.84}, "structures": {"about": "The cells are the host's r²SCAN ones. The atoms are those within 4.5 Å of the guest, in Å from it, as r²SCAN relaxed them. The saddle needn't lie beside the lowest form.", "space_group": "P2/m (10)", "conventional_cell_ang": [[5.758, 0.0, 0.0], [0.0, 3.296, 0.0], [-2.003, 0.0, 8.598]], "supercell_ang": [[7.76, 9.887, -8.598], [7.76, -9.887, -8.598], [-9.513, 9.887, -8.598]], "lowest_form": ["Cr 0.00 0.00 0.00", "O -0.77 -1.45 1.12", "O 0.77 1.45 -1.12", "O 0.77 -1.45 -1.12", "O -0.77 1.45 1.12", "O 1.64 0.00 1.13", "O -1.64 0.00 -1.13", "Ga 0.99 -1.74 1.71", "Ga 0.99 1.74 1.71", "Ga -0.99 -1.74 -1.71", "Ga -0.99 1.74 -1.71", "Zn 2.08 0.00 -1.69", "Zn -2.08 0.00 1.69", "O 1.81 3.21 1.01", "O 1.81 -3.21 1.01", "O -1.81 -3.21 -1.01", "O -1.81 3.21 -1.01", "Zn 1.90 -3.21 -1.32", "Zn 1.90 3.21 -1.32", "Zn -1.90 -3.21 1.32", "Zn -1.90 3.21 1.32", "O 3.85 0.00 -0.98", "O -3.85 0.00 0.98", "O 0.96 -1.65 3.50", "O 0.96 1.65 3.50", "O -0.96 1.65 -3.50", "O -0.96 -1.65 -3.50", "Zn 3.81 0.00 1.33", "Zn -3.81 0.00 -1.33", "O -1.98 0.00 3.55", "O 1.97 0.00 -3.55"], "highest_saddle": ["Cr 0.00 0.00 0.00", "O -1.08 -1.41 0.43", "O 0.12 0.18 -1.85", "O 1.85 0.15 0.17", "O -0.98 1.55 0.43", "In -0.17 0.21 2.54", "Zn -1.10 -1.63 -1.80", "Zn -1.07 1.90 -1.72", "Ga 2.06 0.16 -1.87", "O 0.93 -1.55 2.51", "O 0.98 1.90 2.55", "O -2.23 0.14 2.68", "In -0.07 -3.17 1.46", "In 2.83 -1.52 1.45", "O 1.83 -3.10 0.31", "In 2.83 1.81 1.44", "In -3.03 -1.52 1.45", "O 0.03 -3.16 -1.93", "In -0.05 3.44 1.41", "O 2.83 -1.53 -1.89", "In -3.00 1.77 1.41", "O -3.01 -1.51 -1.82", "O 1.85 3.39 0.30", "O 2.85 1.83 -1.89", "O -2.99 1.79 -1.80", "O -3.91 0.13 0.31", "O 0.03 3.45 -1.92", "Ga 1.88 -3.15 -1.65", "O -0.88 -1.47 -3.88", "Ga -3.92 0.14 -1.64", "Ga 1.88 3.44 -1.65", "O 1.85 0.15 -3.84", "Ga 0.02 0.15 -4.27", "O -0.88 1.76 -3.87", "O -1.99 -3.10 2.55", "O 3.70 0.15 2.54"]}, "notes_on_the_results": {"doubts": ["r²SCAN's barrier changed by +0.41 eV from the smaller supercell to the larger, so it may not be converged in the cell's size."]}, "warnings_in_any_run_including_those_set_aside": {"cutoff_below_recommended": "The cutoff of 420 eV is below the recommended 500 eV.", "changed_orbitals": "An atom's p, d or f electrons moved to other orbitals or atoms between two SCF runs.", "changed_spin": "The magnetic moment of an atom or the cell changed by 0.4 Bohr magnetons between two SCF runs.", "neb_electronic_states": "The barrier may be based on energies from two different electronic states.", "neb_end_point": "The first end point is at least 0.078 eV higher than another geometry on the same side of the energy maximum, so the barrier from this end point is underestimated.", "barrier_in_doubt": "The path is highest at an end point, so it has no barrier, to the accuracy of force_tolerance.", "band_order_not_read": "Two electronic states cross at the path's highest point."}, "run_times": ["a first look at one charge, with several r²SCAN relaxations side by side, in our DFT code (85 atoms): 723 s on 16 vCPUs (AMD EPYC).", "a stretch of the search, which is many r²SCAN relaxations and elastic bands, in our DFT code, 6 runs (85 atoms): 5,546 to 6,454 s each on 16 vCPUs (AMD EPYC).", "r²SCAN single point, in our DFT code, 4 runs (85 atoms): 21 to 27 s each on 16 vCPUs (AMD EPYC).", "a stretch of the search, which is many r²SCAN relaxations and elastic bands, in our DFT code, 4 runs (253 atoms): 6,708 to 7,301 s each on 32 vCPUs (AMD EPYC).", "r²SCAN single point, at the higher cutoff and on the finer mesh, in our DFT code, 4 runs (253 atoms): 617 to 817 s each on 16 vCPUs (AMD EPYC).", "relaxations in r²SCAN and then in HSE06, in our DFT code, 2 runs (85 atoms): 178 to 210 s each on 16 vCPUs (AMD EPYC).", "elastic bands in r²SCAN and then in HSE06, with their ends' relaxations, in our DFT code, 2 runs (85 atoms): 1,121 to 1,741 s each on 16 vCPUs (AMD EPYC).", "HSE06 single point, in our DFT code (85 atoms): 143 s on 16 vCPUs (AMD EPYC)."]}